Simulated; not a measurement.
{"formula": "Zr3CoGa3", "space_group": "C2/m", "property": "orbital make-up of the electronic states", "method": {"name": "r²SCAN, with Löwdin's projections of the states", "program": "our DFT code", "known_error": "In our tests on 61 crystals, our DFT code and VASP agreed within 0.05 eV on a centre and 1 point on a share nine times in ten, but another choice of orbitals often changes a share by 10 to 60% of itself, and typically moves a centre by 0.1 eV, or by 0.3 for an early metal's d and 0.7 for a metal's p."}, "notes": ["Our DFT code projects the states on free atoms' orbitals, made orthogonal by Löwdin's method, and our own script averages over energy, so counts and shares are approximate.", "A shell's centre is the mean energy of the middle 80% of its filled states, over all its element's atoms, and its marks are the means around their 10% and 90% points. Its count includes its share of the bonds, so a formally empty shell has one too.", "Energies are from the Fermi level, and states are counted down to −12 eV, or −17 for Zr 4d, Ga 4s and Ga 4p. A shell may have gaps between its marks, so its centre is a mean and needn't be a level. Weight in a distant band can pull a mark far out, and the centre too.", "Densities of states are of both spins, and are converged to about 5%, except beside narrow peaks and in dips. Those at the Fermi level are averaged over about 0.1 eV, so beside a steep edge they take in its tail.", "The rest of the states lies in shells that aren't named, such as most elements' outer s, or in no orbital, as between the atoms. Most metals' empty p shells aren't projected on, so their neighbours' counts and shares take in part of that weight.", "The remaining notes are on the crystal's structure and ground state.", "r²SCAN puts the magnetic metals Cr, Fe and Co too low in energy beside many of their compounds, so one that has been made can seem unstable, most of all where that element is among its competing phases.", "r²SCAN can give a metal moments that are too large, or that the real one lacks, and can choose the wrong order."], "caution": "The crystal's structure or ground state is in some doubt; see the notes after the results.", "values": {"filled_shells": {"Zr 4d": {"electrons_per_atom": 3.0, "centre_eV": -1.66, "lower_mark_eV": -5.2, "upper_mark_eV": -0.3}, "Co 3d": {"electrons_per_atom": 7.8, "centre_eV": -2.09, "lower_mark_eV": -3.5, "upper_mark_eV": -0.8}, "Ga 4s": {"electrons_per_atom": 1.1, "centre_eV": -6.73, "lower_mark_eV": -8.7, "upper_mark_eV": -3.1}, "Ga 4p": {"electrons_per_atom": 2.5, "centre_eV": -2.42, "lower_mark_eV": -5.9, "upper_mark_eV": -0.7}}, "states_at_the_fermi_level_per_eV_per_atom": 0.52, "mean_states_per_eV_per_atom_in_ranges_from_the_fermi_level": {"−1.5 to 0 eV": 1.0, "−0.3 to 0 eV": 0.6, "0 to 0.3 eV": 0.56, "0 to 1.5 eV": 0.54}, "shares_at_the_fermi_level_percent": {"Zr 4d": 66, "Co 3d": 17, "Ga 4p": 13, "Ga 4s": 1, "the rest": 4}, "states_at_the_fermi_level_per_eV_per_atom_of_its_element": {"Zr 4d": 0.81, "Co 3d": 0.6, "Ga 4s": 0.009, "Ga 4p": 0.16}}, "structure": {"cell": {"a": 10.158, "b": 3.972, "c": 13.235, "beta": 110.25}, "sites": [["Zr", "4i", 0.0367, 0, 0.382], ["Zr", "4i", 0.1059, 0, 0.9206], ["Zr", "4i", 0.2431, 0, 0.2265], ["Co", "4i", 0.2649, 0, 0.5917], ["Ga", "4i", 0.3671, 0, 0.4493], ["Ga", "4i", 0.3828, 0, 0.9253], ["Ga", "4i", 0.4659, 0, 0.7652]], "relaxed_in": "r²SCAN", "starting_structure": "a calculated one from the Alexandria database"}, "ground_state": {"method": "r²SCAN", "program": "our DFT code", "energy_above_hull_meV_per_atom": 38, "magnetic_order": "antiferromagnetic"}, "notes_on_the_results": {"notes": ["Within 1.5 eV of the Fermi level the density of states, per eV and atom and averaged over about 0.1 eV, is highest (1.39) at −1.30 eV. Within 1.5 eV of the Fermi level it is lowest (0.44) at the upper end of that range.", "The remaining notes are on the crystal's structure and ground state.", "In its magnetic order, a distortion shifts atoms by up to 0.01 Å, which is averaged out in the structure that is given."]}, "run_times": {"this_property": ["Our DFT code, r²SCAN single point with density of states (56 atoms, 60 k-points, 378-point k-mesh for the density of states, spin-polarised): 25 min on 16 vCPUs (Intel Xeon)."]}}